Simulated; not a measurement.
{"formula": "InSe", "space_group": "P6_3/mmc", "property": "band gap", "method": {"name": "HSE06, without phonons or spin–orbit coupling, but for the values that name the coupling", "program": "dft", "known_error": "In our tests on 150 semiconductors to which it gave 1 to 4 eV, HSE06 missed the measured gap by 0.3 eV on average, and was up to about 1 eV too narrow in ionic ones."}, "values": {"band_gap_eV": 1.2, "gap_type": "direct", "valence_top_at": "Γ", "conduction_bottom_at": "Γ", "least_direct_gap_eV": 1.2, "band_gap_with_spin_orbit_eV": 1.17}, "measured": ["Measured: band gap 1.28 eV.", "Measured: band gap 1.27 eV (300 K, optical absorption).", "Measured: band gap 1.34 eV (as the energy of the lowest free exciton, at 17 K, by optical absorption, on a single crystal)."], "structure": {"cell": {"a": 4.017, "c": 16.929}, "sites": [["In", "4f", "1/3", "2/3", 0.1677], ["Se", "4f", "1/3", "2/3", 0.5928]], "relaxed_in": "r²SCAN+rVV10", "starting_structure": "a calculated one from the Materials Project"}, "ground_state": {"method": "r²SCAN+rVV10", "program": "dft", "energy_above_hull_meV_per_atom": 0, "band_gap_eV": 0.85, "magnetic_order": "none"}, "notes_on_the_results": {"notes": ["The gap with spin–orbit coupling is HSE06's, less the 0.03 eV that the coupling takes from the gap in r²SCAN on this structure."]}, "run_times": {"this_property": ["HSE06 single point (8 atoms, 98 k-points): 22 s on 16 vCPUs (AMD EPYC).", "r²SCAN single point, 2 runs (8 atoms): 5 s (72 k-points) and 10 s (243 k-points) on 4 vCPUs (AMD EPYC).", "r²SCAN single point with band energies, 2 runs (8 atoms, 128 k-points): 8 s (bands at 3 k-points) and 20 s (bands at 78 k-points) on 4 vCPUs (AMD EPYC).", "r²SCAN+SOC single point with band energies (8 atoms, 98 k-points, with a search for the band edges): 33 s on 16 vCPUs (AMD EPYC).", "Together these used 18 vCPU-minutes.", "Of these, the runs added for a study of the band edges with spin–orbit coupling used 12 vCPU-minutes."]}}